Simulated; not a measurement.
{"formula": "CoPd8", "space_group": "I4/mmm", "property": "surface energy and work function", "of": {"face": "(1 1 0)", "termination": "3 Pd, with CoPd2 at 1.92 Å beneath it as cut"}, "method": {"name": "r²SCAN on a slab", "program": "dft", "known_error": "In our r²SCAN tests on four faces of Fe and Ni, work functions were 0.25 to 1.0 eV too low, and Fe's mean surface energy matched measurement; other magnets' are untested."}, "notes": ["The slab was started in the crystal's magnetic order, and no other was tried at the face.", "The surface stress is rough: in our test on one face of a metal, it went from 0.8 to 1.9 N/m with the mesh and the thickness.", "The moments are sizes, for each element's outermost atoms, however deep those lie. Each is within a sphere whose radius is about 0.4 of its atom's shortest bond, so a change in that bond at the face changes the value by that alone.", "The cut breaks 53.1 Pd–Pd (2.78 to 2.81 Å) bonds per nm², for the two new faces together.", "The slab is bare and stoichiometric. A learned potential (PET-OMat) chose its cut and starting positions, from which r²SCAN relaxed it. A reconstruction may have been missed, and no other thickness was tried.", "The remaining notes are on the crystal's structure and ground state.", "r²SCAN can give a metal moments that are too large, or that the real one lacks, and can choose the wrong order."], "values": {"surface_energy_J_per_m2": 1.68, "work_function_eV": 4.96, "tensile_surface_stress_averaged_over_directions_N_per_m": 1.8, "outer_atoms_move_out_from_slab_middle_A": {"Pd": -0.04}, "moment_within_spheres_of_topmost_atoms_μB": {"Pd": 0.25, "Co": 2.4}, "their_moment_within_spheres_in_the_crystal_μB": {"Pd": 0.32, "Co": 2.36}}, "structure": {"cell": {"a": 8.248, "c": 3.873}, "sites": [["Co", "2a", 0, 0, 0], ["Pd", "8h", 0.3368, 0.3368, 0], ["Pd", "8i", 0.3296, 0, 0]], "relaxed_in": "r²SCAN", "starting_structure": "a calculated one from the Open Quantum Materials Database", "slab": {"atoms": 18, "thickness_A": 11.7, "surface_cell": {"a": 3.87, "b": 6.14, "gamma": 71.6}}}, "ground_state": {"method": "r²SCAN", "program": "dft", "energy_above_hull_meV_per_atom": 0, "magnetic_order": "ferromagnetic"}, "run_times": {"this_property": ["The learned potential PET-OMat, first guess at the structure, which DFT may not use (9 atoms): 9 s on 4 vCPUs (AMD EPYC).", "The learned potential PET-OMat, screening and relaxations of candidate slabs, 3 runs (at most 96 atoms): from 58 s (1 face) to 2.4 min (12 faces) on 16 vCPUs (AMD EPYC), summing to 4.3 min.", "r²SCAN relaxation in a fixed cell, 3 runs (spin-polarised, cell with vacuum, 4 steps): from 68 s (27 atoms, 50 k-points) to 4.1 min (54 atoms, 25 k-points) on 16 vCPUs (AMD EPYC), summing to 7.1 min.", "r²SCAN relaxation in a fixed cell (18 atoms, 60 k-points, spin-polarised, cell with vacuum, 6 steps): 8.4 min on 4 vCPUs (AMD EPYC 7R43).", "r²SCAN single point, 4 runs (spin-polarised): from 1.8 min (27 atoms, 98 k-points, cell with vacuum) to 3.8 min (54 atoms, 49 k-points, cell with vacuum) on 16 vCPUs (AMD EPYC), summing to 10 min.", "r²SCAN single point, 4 runs (spin-polarised): from 2.8 min (18 atoms, 196 k-points, cell with vacuum) to 9.5 min (9 atoms, 1,568 k-points) on 4 vCPUs (Intel Xeon), summing to 28 min.", "Together these used 8.2 vCPU-hours.", "These runs were for 4 cuts of its faces together."]}}